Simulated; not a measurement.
{"title": "HF breaking the Si–O back bond of (*O)₃SiCl, with H₂O as the proton's relay, on α-cristobalite SiO₂(101) with 4.9 single silanols per nm²", "sort": "cleavage of a back bond", "process": "chemical etching, by neutral molecules or atoms in a vacuum, with no ions, light or solvent", "equation": "(*O)₃SiCl + HF(g) + H₂O(g) → (*O)₂SiClF + *OH + H₂O(g)", "notation": "A star marks an atom that is bound to the rest of the solid, a dot a dangling bond, and (g) one molecule or atom in the gas.", "surface": "α-cristobalite SiO₂(101) with 4.9 single silanols per nm². On the reacting Si atom, Cl took the place of OH.", "molecules": ["HF, hydrogen fluoride", "H₂O, water"], "series": [{"series": "A molecule breaks one of a surface atom's bonds (the proton's relay: H₂O; the surface: α-cristobalite SiO₂(101) with 4.9 single silanols per nm²; the site: 1; the bond: to *O (a back bond); the atom's end groups: Cl; the atom's bonds to the solid: 3)", "what_changes": "the etchant", "here": "HF"}, {"series": "A molecule breaks one of a surface atom's bonds (the etchant: HF; the surface: α-cristobalite SiO₂(101) with 4.9 single silanols per nm²; the site: 1; the bond: to *O (a back bond); the atom's end groups: Cl; the atom's bonds to the solid: 3)", "what_changes": "the proton's relay", "here": "H₂O"}, {"series": "A molecule breaks one of a surface atom's bonds (the etchant: HF; the proton's relay: H₂O; the surface: α-cristobalite SiO₂(101) with 4.9 single silanols per nm²; the site: 1; the bond: to *O (a back bond); the atom's bonds to the solid: 3)", "what_changes": "the atom's end groups", "here": "Cl"}, {"series": "A molecule breaks one of a surface atom's bonds (the etchant: HF; the proton's relay: H₂O; the atom's end groups: Cl; the atom's bonds to the solid: 3; the kind of bond: one to the solid)", "what_changes": "the surface and its site, and where an atom has unlike bonds the one that breaks", "here": "α-cristobalite SiO₂(101) with 4.9 single silanols per nm²; site 1; (*O)₃SiCl; bond to *O (a back bond)"}], "method": {"slab": "The slab was cut from the bulk crystal, with two sheets of tetrahedra. Its lowest layers are held at the bulk's places, and their cut bonds are capped with H. Its top was annealed with the learned potential PET-MAD-S 1.6, and r²SCAN+rVV10 then chose among several forms. For this record DFT relaxed all but the 40 held atoms of the slab's 111 (Si₃₂H₁₅O₆₃Cl), in a periodic cell of 12.86 by 12.86 Å at 99° (1.63 nm²) that is 25 Å high. The cell's sides and the held atoms' places were set beforehand, with our DFT code, another plane-wave PAW code.", "dft": "Plane-wave PAW DFT in VASP 6.6.1, with a cutoff of 500 eV, the Γ point alone, Gaussian smearing of 0.01 eV and a dipole correction. Each gas is one molecule in a box, at the same cutoff. The PAW datasets are VASP's Cl_h, F_GW_new, H_GW, O_GW_new and Si, whose projectors are applied in real space on slabs. Structures were converged on r²SCAN+rVV10's own forces, to 0.03 eV/Å unless a doubt says otherwise, by our optimiser, in which a learned potential only chooses the next point. Each energy is then a single point from a fresh start, with its total moment held at a whole number. Where a closed shell on a slab had orbitals that polarise easily, or a narrow gap, a start with opposed moments was tried too, and a triplet if that won, if the gap was narrow or, in r²SCAN+rVV10, if one atom had filled and empty levels close together. A molecule with a small gap was tried at other total moments. Other methods began from r²SCAN+rVV10's moments, and on a slab kept an open shell's total. The lowest state is given, and that search can miss a lower one. The values in HSE06-D3(BJ), rev-vdW-DF2 and RPBE are such single points on r²SCAN+rVV10's structures, and not those methods' own minima or saddles. RPBE has no dispersion term, so can put a state that dispersion binds, as it does a large adsorbed molecule, far too high. Short launches in RPBE start each run, seed its spins, and print the charges of r²SCAN+rVV10's orbitals, which they then hold still. Their energies and forces, of which VASP can warn, aren't used. HSE06's exact exchange is on VASP's coarser grid (PRECFOCK = Fast), which by an estimate puts about 1% of such cases off by 0.02 to 0.05 eV, or over 10% of a small value.", "search": "Paths were searched with the potential PET-MAD (PET-MAD-S 1.6, learned from r²SCAN without spin), with D3(BJ) added. From 3 choices of reacting atoms it relaxed 176 poses with the bonds half made, tried to climb from 30 of them to saddles, and drove the bonds from 16 other starts, and found 13 paths, repeats included. 7 of the lowest paths were then tried in DFT. The record gives one that runs downhill from the gas if there is one, and otherwise the lowest, preferring those without side reactions. Each saddle has a negative curvature in DFT, and was followed down on both sides. A lower path, or another reaction altogether, may exist. Any barrier between the gas and the path's start wasn't searched for in DFT. Beside those counts, a second search from 39 new starts, with another learned potential, offered DFT two further paths. The lowest product was also sought by a second search, from new starts. Adsorbed forms were then sought again, by 236 relaxations on PET-MAD, this time also keeping those in which a proton passes to a base. DFT relaxed none of the new forms.", "clusters": "A value “on a cluster” is the slab's in HSE06-D3(BJ), plus the named method's less HSE06-D3(BJ)'s on H8ClFO4Si2, which is cut from each structure around the reacting atoms, with H on its 5 cut bonds. A gas is its own cluster. Those runs are PySCF's, all-electron and scalar-relativistic (X2C), with density fitting and no counterpoise correction. The functionals are in x2c-TZVPPall with added diffuse functions, and the VV10 and rVV10 terms are evaluated on densities that were converged without them. CCSD(T) is on restricted Hartree–Fock orbitals in x2c-TZVPPall, with a frozen core, and without the empty natural orbitals that MP2 and HSE06 hardly fill. MP2 adds those orbitals and the step to x2c-QZVPPall with diffuse functions, without extrapolating. Whatever the cluster leaves out, such as most of a molecule's binding by dispersion, stays the hybrid's. As a test of the cut, the change from r²SCAN+rVV10 to HSE06-D3(BJ) in the barrier differs by 0.01 eV between cluster and slab, or 0% of that value. In six steps of deposition, ωB97M-V's values on a cluster lay a mean 0.07 eV (6%) from its values on the whole slab in our DFT code, mostly binding more, and 0.19 eV (25%) for one adsorption.", "zero_point_terms": "They are harmonic, from the vibrations of 11 atoms at and around the reacting bonds, with all the others held. DFT's are from central differences of 0.03 Å, which soften the turning of an X–H, so that a free H₂'s or HF's reads up to about 200i cm⁻¹. "}, "known_errors": ["Where 17 saddles from the same search were set against experiments, mostly for small molecules on silicon and metals, r²SCAN+rVV10's energy from the gas was off by 0.38 eV on average (70% of their mean size), and too low in 16. Against seven measured activation energies of eliminations from silanes, halodisilanes and germanes in the gas, r²SCAN+rVV10 with zero-point terms was off by 0.18 eV on average (8%), and missed our mark on the changes between like reactions (0.28 eV off, or about 100% of their mean size). On those molecules ωB97M-V (7%) and CCSD(T) (5%) met our marks. The highest step of one atom's removal didn't predict the measured activation energies of eight whole etches of Si and SiO₂, and missed our mark. Three of those, all by halogens or their atoms, had a stage for which no path to a stable product was found, and the other five were off by 0.8 eV on average (about 80%). These checks, and any counts of repeated searches, are from calculations in our DFT code, another code. The quickest 26 of 28 steps that were searched afresh in both codes had the same sort of outcome, though in one a search found only a part of the path. Their r²SCAN+rVV10 barriers and other energies differed by a mean 0.018 eV (under 2%), and by at most 0.05 eV but for two reaction energies (0.13 and 0.28 eV), whose searches probably found different products. The other 2 weren't compared.", "In a random 44 steps with a whole barrier, a harder search from another seed moved that by a mean 0.04 eV (3%), and lowered no highest saddle by over 0.05 eV, but in two it found only a barrier 0.3 or 0.5 eV (5 or 48%) higher. Of eight with a partial or stray path, it lowered one by 1.05 eV (75% of those barriers' mean). Of 11 with no barrier, it gave a saddle in one. ", "Energies are electronic ones, extrapolated to no smearing, with no zero-point, thermal or entropy terms and no spin–orbit coupling. They hold for this slab and coverage, and the slab's size wasn't varied for this case.", "A lower adsorbed form may still lie nearby. "], "doubts": ["Some of these results are doubtful; see the notes after them."], "reacting_bonds": {"mechanism_searched": "The reacting Si atom gains F, and the O atom from which it parts gains H. The proton goes by way of H₂O, which takes it and gives up one of its own.", "site_and_mechanism": "by a relay", "bonds_to_form": ["Si81–F112", "O114–H113", "O78–H115"], "bonds_to_break": ["F112–H113", "O114–H115", "Si81–O78"]}, "outcome": "One saddle was found on the path. The step's largest rise is from the adsorbed complex to the products apart.", "values": [{"quantity": "barrier", "definition": "The energy of the saddle less that of the adsorbed complex. The path itself starts 0.50 eV above the latter, and no barrier between those two was calculated.", "eV": {"r²SCAN+rVV10": 1.54, "CCSD(T) on a cluster": 1.74, "HSE06-D3(BJ)": 1.72, "rev-vdW-DF2": 1.58, "RPBE": 1.98, "ωB97M-V on a cluster": 1.6}, "agreement": "The slab's 3 methods with dispersion span 0.18 eV, or 12% of r²SCAN+rVV10's value.", "zero_point_term_to_add_eV": {"r²SCAN+rVV10": 0.02}}, {"quantity": "saddle's energy from the gas", "definition": "The energy of the saddle less that of the reactants apart. It's negative where the saddle lies below the gas's level.", "eV": {"r²SCAN+rVV10": 0.13, "CCSD(T) on a cluster": 0.53, "HSE06-D3(BJ)": 0.4, "rev-vdW-DF2": 0.26, "RPBE": 1.19, "ωB97M-V on a cluster": 0.34}, "agreement": "The slab's 3 methods with dispersion agree on the sign, and span 0.27 eV, or 208% of r²SCAN+rVV10's value. RPBE, without dispersion, has the same sign as r²SCAN+rVV10.", "zero_point_term_to_add_eV": {"r²SCAN+rVV10": 0.2}}, {"quantity": "reverse barrier", "definition": "The energy of the saddle less that of the path's end.", "eV": {"r²SCAN+rVV10": 0.48, "CCSD(T) on a cluster": 0.62, "HSE06-D3(BJ)": 0.53, "rev-vdW-DF2": 0.42, "RPBE": 0.71, "ωB97M-V on a cluster": 0.52}, "agreement": "The slab's 3 methods with dispersion span 0.11 eV, or 23% of r²SCAN+rVV10's value.", "zero_point_term_to_add_eV": {"r²SCAN+rVV10": 0.0}}, {"quantity": "largest rise", "definition": "Each method's own largest rise from one state to a later one, between the reactants and the products, among the states that it calculated. In r²SCAN+rVV10 it's from the adsorbed complex to the products apart. In r²SCAN+rVV10 its surface after the step lies 0.64 eV above the lowest product found, so a better way to the gas may need up to that much less.", "eV": {"r²SCAN+rVV10": 1.59, "CCSD(T) on a cluster": 1.74, "HSE06-D3(BJ)": 1.72, "rev-vdW-DF2": 1.62, "RPBE": 1.98, "ωB97M-V on a cluster": 1.6}, "agreement": "The slab's 3 methods with dispersion span 0.13 eV, or 8% of r²SCAN+rVV10's value.", "zero_point_term_to_add_eV": {"r²SCAN+rVV10": -0.08}}, {"quantity": "adsorption energy", "definition": "The energy of the adsorbed complex less that of the reactants apart. It's negative where the gas binds, before it reacts. Only places near the reacting sites were searched.", "eV": {"r²SCAN+rVV10": -1.41, "CCSD(T) on a cluster": -1.2, "HSE06-D3(BJ)": -1.32, "rev-vdW-DF2": -1.31, "RPBE": -0.79, "ωB97M-V on a cluster": -1.26}, "agreement": "The slab's 3 methods with dispersion agree on the sign, and span 0.10 eV, or 7% of r²SCAN+rVV10's value. RPBE, without dispersion, has the same sign as r²SCAN+rVV10.", "zero_point_term_to_add_eV": {"r²SCAN+rVV10": 0.18}}, {"quantity": "reaction energy", "definition": "The energy of the products apart less that of the reactants apart. It's negative where the step releases energy. The surface after was relaxed from this path's end, and may not be in its lowest form.", "eV": {"r²SCAN+rVV10": 0.18, "CCSD(T) on a cluster": 0.33, "HSE06-D3(BJ)": 0.32, "rev-vdW-DF2": 0.31, "RPBE": 0.57, "ωB97M-V on a cluster": 0.28}, "agreement": "The slab's 3 methods with dispersion agree on the sign, and span 0.14 eV, or 78% of r²SCAN+rVV10's value. RPBE, without dispersion, has the same sign as r²SCAN+rVV10.", "zero_point_term_to_add_eV": {"r²SCAN+rVV10": 0.11}}, {"quantity": "reaction energy to the lowest product found", "definition": "The same equation's energy, to the lowest product of a separate search over sites and conformers, which a learned potential proposed and DFT relaxed. No path to that product was calculated. This case's series take this value. Its route or site: by a relay. In it O57 is bonded to H115 and Si53; Si81 is bonded to F112, O85, O78 and Cl111; F112 is bonded to Si81; H115 is bonded to O57.", "eV": {"r²SCAN+rVV10": -0.45, "HSE06-D3(BJ)": -0.3, "rev-vdW-DF2": -0.36, "RPBE": -0.01}, "agreement": "The slab's 3 methods with dispersion agree on the sign, and span 0.15 eV, or 33% of r²SCAN+rVV10's value."}, {"quantity": "reaction energy before anything leaves", "definition": "The energy of the path's end less that of the reactants apart. In r²SCAN+rVV10 the path's end lies 0.20 eV above the lowest adsorbed product found.", "eV": {"r²SCAN+rVV10": -0.35, "CCSD(T) on a cluster": -0.09, "HSE06-D3(BJ)": -0.13, "rev-vdW-DF2": -0.16, "RPBE": 0.49, "ωB97M-V on a cluster": -0.18}, "agreement": "The slab's 3 methods with dispersion agree on the sign, and span 0.22 eV, or 63% of r²SCAN+rVV10's value. RPBE, without dispersion, has the opposite sign to r²SCAN+rVV10.", "zero_point_term_to_add_eV": {"r²SCAN+rVV10": 0.2}}, {"quantity": "desorption energy of what leaves", "definition": "The energy of the products apart less that of the path's end. It includes the surface's relaxation afterwards, and no barrier to it was searched for. In r²SCAN+rVV10 its surface after the step lies 0.64 eV above the lowest product found, so a better way to the gas may need up to that much less. In r²SCAN+rVV10 the path's end lies 0.20 eV above the lowest adsorbed product found.", "eV": {"r²SCAN+rVV10": 0.53, "CCSD(T) on a cluster": 0.42, "HSE06-D3(BJ)": 0.46, "rev-vdW-DF2": 0.47, "RPBE": 0.08, "ωB97M-V on a cluster": 0.45}, "agreement": "The slab's 3 methods with dispersion agree on the sign, and span 0.07 eV, or 13% of r²SCAN+rVV10's value. RPBE, without dispersion, has the same sign as r²SCAN+rVV10.", "zero_point_term_to_add_eV": {"r²SCAN+rVV10": -0.09}}, {"quantity": "reaction energy to the lowest adsorbed product found", "definition": "The energy of a lower form of the path's end less that of the reactants apart. DFT had met it in this case's searches, and relaxed it again, but no path to it is given. The atoms that are to leave lie up to 2.9 Å from their places at the path's end, and the others up to 1.7 Å. No bond's length differs by over 15%. This adsorbed product's surface isn't in the lowest product's form, on which a lower adsorbed state probably exists.", "eV": {"r²SCAN+rVV10": -0.55, "HSE06-D3(BJ)": -0.38, "rev-vdW-DF2": -0.4, "RPBE": 0.22}, "agreement": "The slab's 3 methods with dispersion agree on the sign, and span 0.17 eV, or 31% of r²SCAN+rVV10's value. RPBE, without dispersion, has the opposite sign to r²SCAN+rVV10.", "zero_point_term_to_add_eV": {"r²SCAN+rVV10": 0.22}}, {"quantity": "desorption energy from the lowest adsorbed product found", "definition": "The energy of the products apart less that of this adsorbed product. It includes the surface's relaxation afterwards, and no barrier to it was searched for. Here the surface was relaxed from this product, and in r²SCAN+rVV10 lies 0.02 eV below the path's own surface after the step. In r²SCAN+rVV10 its surface after the step lies 0.61 eV above the lowest product found, so a better way to the gas may need up to that much less.", "eV": {"r²SCAN+rVV10": 0.71, "HSE06-D3(BJ)": 0.68, "rev-vdW-DF2": 0.66, "RPBE": 0.36}, "agreement": "The slab's 3 methods with dispersion agree on the sign, and span 0.05 eV, or 7% of r²SCAN+rVV10's value. RPBE, without dispersion, has the same sign as r²SCAN+rVV10.", "zero_point_term_to_add_eV": {"r²SCAN+rVV10": -0.12}}], "rate_constants": {"about": "log₁₀ of rates in s⁻¹ over one saddle at one site, by harmonic transition-state theory. Each takes its method's energies, and r²SCAN+rVV10's quantum vibrations of the atoms that the zero-point terms cover, with those under 50 cm⁻¹ raised to that. The spread is that of the methods with dispersion. It isn't the whole error, since tunnelling, other paths, anharmonic motion and the other atoms' entropy are left out. None is given where a barrier is too low for the theory, or from a molecule that the method binds by under 3kT. They haven't been checked against measurements, and aren't rates of growth or etching.", "tables": [{"of": "From the adsorbed complex over the saddle. The molecule can desorb instead, so this doesn't rank gases by how readily they react.", "rates": [{"celsius": 25, "log10_per_second": {"r²SCAN+rVV10": -14.4, "CCSD(T) on a cluster": -17.8, "HSE06-D3(BJ)": -17.5, "rev-vdW-DF2": -15.1, "RPBE": -21.9, "ωB97M-V on a cluster": -15.4}, "spread_in_decades": 3.4}, {"celsius": 250, "log10_per_second": {"r²SCAN+rVV10": -3.2, "CCSD(T) on a cluster": -5.1, "HSE06-D3(BJ)": -4.9, "rev-vdW-DF2": -3.5, "RPBE": -7.5, "ωB97M-V on a cluster": -3.8}, "spread_in_decades": 1.9}, {"celsius": 600, "log10_per_second": {"r²SCAN+rVV10": 2.8, "CCSD(T) on a cluster": 1.6, "HSE06-D3(BJ)": 1.7, "rev-vdW-DF2": 2.5, "RPBE": 0.2, "ωB97M-V on a cluster": 2.4}, "spread_in_decades": 1.2}]}, {"of": "Backwards from the path's end over the saddle. The molecule can desorb instead, so this doesn't rank gases by how readily they react.", "rates": [{"celsius": 25, "log10_per_second": {"r²SCAN+rVV10": 3.5, "CCSD(T) on a cluster": 1.3, "HSE06-D3(BJ)": 2.8, "rev-vdW-DF2": 4.5, "RPBE": null, "ωB97M-V on a cluster": 3.0}, "spread_in_decades": 3.2}, {"celsius": 250, "log10_per_second": {"r²SCAN+rVV10": 6.8, "CCSD(T) on a cluster": 5.5, "HSE06-D3(BJ)": 6.4, "rev-vdW-DF2": 7.4, "RPBE": null, "ωB97M-V on a cluster": 6.5}, "spread_in_decades": 1.9}, {"celsius": 600, "log10_per_second": {"r²SCAN+rVV10": 8.5, "CCSD(T) on a cluster": 7.7, "HSE06-D3(BJ)": 8.2, "rev-vdW-DF2": 8.9, "RPBE": null, "ωB97M-V on a cluster": 8.3}, "spread_in_decades": 1.2}]}]}, "notes": ["Where two minima follow each other on the path, the saddle between them wasn't located. They can differ in conformation or in bonding."], "states": {"about": "All of these are r²SCAN+rVV10's, unless a key names another method. An atom's number is its place in the cell, and a bonded neighbour is any atom within about 1.3 times the sum of the covalent radii, which at a saddle can be a mere contact. Energies count from the surface before the step, with any arriving gas far away. An imaginary wavenumber is from DFT's curvature along a direction that the optimiser's model gave, so its size is roughly a lower limit. Stiff vibrations are the harmonic ones above 1300 cm⁻¹, of the atoms around the reacting bonds alone. A slab's gap and edges are those of the whole thin slab at its k-points, surface states and underside included, so they aren't the material's own. Where a molecule has no bound empty level, its LUMO is a state of its box. The dipole is the whole cell's, and is positive where its positive end is on top. Bader's charges are from VASP's smooth valence density, in basins that critic2 found, and in tests lay up to 0.23 e from those of our DFT code (about 6% of Si's, and 10% of H's). ", "in_order": [{"state": "the surface before the step", "is": "a minimum", "lengths_Å": {"Si81–O78": 1.61}, "bonded_neighbours_Å": {"O78": "Si81 1.61, Si54 1.62", "Si81": "O85 1.61, O78 1.61, O57 1.61, Cl111 2.04"}, "bader_charges_e": {"O78": -1.63, "Si81": 3.18}, "gap_eV": {"r²SCAN+rVV10": 6.64, "HSE06-D3(BJ)": 7.7}, "band_edges_from_the_vacuum_eV": {"r²SCAN+rVV10": {"highest_filled": -8.23, "lowest_empty": -1.58}, "HSE06-D3(BJ)": {"highest_filled": -9.13, "lowest_empty": -1.43}}, "dipole_e_Å": -0.14, "angles_deg": {"Si81–O78–Si54": 138}}, {"state": "the first arriving gas", "is": "a molecule of HF", "lengths_Å": {"F112–H113": 0.92}, "stiff_vibrations_per_cm": [4055], "bonded_neighbours_Å": {"F112": "H113 0.92", "H113": "F112 0.92"}, "bader_charges_e": {"F112": -0.77, "H113": 0.77}, "homo_lumo_gap_eV": {"r²SCAN+rVV10": 9.72, "HSE06-D3(BJ)": 10.73}}, {"state": "the second arriving gas", "is": "a molecule of H₂O", "lengths_Å": {"O114–H115": 0.96}, "stiff_vibrations_per_cm": [1629, 3778, 3882], "bonded_neighbours_Å": {"O114": "H115 0.96, H116 0.96", "H115": "O114 0.96"}, "bader_charges_e": {"O114": -1.25, "H115": 0.62}, "homo_lumo_gap_eV": {"r²SCAN+rVV10": 7.19, "HSE06-D3(BJ)": 7.95}}, {"state": "the adsorbed complex", "is": "a minimum off the path, the lowest that was found with the gas whole, which may lie at another site", "energy_eV": -1.41, "lengths_Å": {"O114–H113": 1.37, "F112–H113": 1.03, "O114–H115": 0.97, "F112–H103": 1.65, "H116–O100": 1.75}, "stiff_vibrations_per_cm": [1350, 1649, 2221, 3404, 3734], "bonded_neighbours_Å": {"O100": "H104 0.97, Si76 1.64", "H103": "O99 0.98", "F112": "H113 1.03", "H113": "F112 1.03", "O114": "H115 0.97, H116 0.98", "H115": "O114 0.97", "H116": "O114 0.98"}, "bader_charges_e": {"O100": -1.49, "H103": 0.72, "F112": -0.81, "H113": 0.75, "O114": -1.28, "H115": 0.65, "H116": 0.68, "sum over the atoms from the gas": 0.0}, "gap_eV": {"r²SCAN+rVV10": 6.53, "HSE06-D3(BJ)": 7.63}, "dipole_e_Å": -0.19}, {"state": "the path's start", "is": "a minimum", "energy_eV": -0.91, "lengths_Å": {"Si81–F112": 3.08, "O114–H113": 1.55, "O78–H115": 4.97, "F112–H113": 0.97, "O114–H115": 0.96, "Si81–O78": 1.61}}, {"state": "intermediate 1", "is": "a minimum", "energy_eV": -0.59, "lengths_Å": {"Si81–F112": 1.84, "O114–H113": 1.1, "O78–H115": 3.66, "F112–H113": 1.24, "O114–H115": 0.97, "Si81–O78": 1.64}}, {"state": "the saddle", "is": "a saddle", "energy_eV": 0.13, "lengths_Å": {"Si81–F112": 1.71, "O114–H113": 0.99, "O78–H115": 1.86, "F112–H113": 1.69, "O114–H115": 1.0, "Si81–O78": 1.76}, "angles_deg": {"H113–F112–Si81": 103, "O78–Si81–F112": 83, "F112–H113–O114": 143, "H115–O114–H113": 100, "O114–H115–O78": 138, "Si81–O78–H115": 94}, "imaginary_wavenumber_per_cm": 240, "stiff_vibrations_per_cm": [1331, 1731, 1758, 2292, 3182, 3333], "bonded_neighbours_Å": {"O78": "Si54 1.61, Si81 1.76", "Si81": "O57 1.63, O85 1.65, O78 1.76, F112 1.71, Cl111 2.22", "F112": "Si81 1.71", "H113": "O114 0.99", "O114": "H113 0.99, H115 1.00, H116 1.06", "H115": "O114 1.00"}, "bader_charges_e": {"O78": -1.61, "Si81": 3.21, "F112": -0.86, "H113": 0.72, "O114": -1.32, "H115": 0.71}, "gap_eV": {"r²SCAN+rVV10": 5.17, "HSE06-D3(BJ)": 5.96}, "dipole_e_Å": 0.11}, {"state": "the path's end", "is": "a minimum", "energy_eV": -0.35, "lengths_Å": {"Si81–F112": 1.59, "O114–H113": 0.96, "O78–H115": 0.99, "F112–H113": 2.38, "O114–H115": 1.74, "Si81–O78": 2.75}, "stiff_vibrations_per_cm": [1652, 3293, 3653, 3820], "bonded_neighbours_Å": {"O78": "H115 0.99, Si54 1.60", "Si81": "F112 1.59, O85 1.60, O57 1.61, Cl111 2.05", "F112": "Si81 1.59", "H113": "O114 0.96", "O114": "H113 0.96, H116 0.97", "H115": "O78 0.99"}, "bader_charges_e": {"O78": -1.52, "Si81": 3.19, "F112": -0.85, "H113": 0.64, "O114": -1.28, "H115": 0.7}, "gap_eV": {"r²SCAN+rVV10": 6.44, "HSE06-D3(BJ)": 7.41}, "dipole_e_Å": 0.22}, {"state": "the surface after the step", "is": "a minimum", "lengths_Å": {"Si81–F112": 1.59, "O78–H115": 0.96, "Si81–O78": 2.82}, "stiff_vibrations_per_cm": [3805], "bonded_neighbours_Å": {"O78": "H115 0.96, Si54 1.62", "Si81": "F112 1.59, O85 1.60, O57 1.61, Cl111 2.04", "F112": "Si81 1.59", "H115": "O78 0.96"}, "bader_charges_e": {"O78": -1.48, "Si81": 3.19, "F112": -0.85, "H115": 0.68}, "gap_eV": {"r²SCAN+rVV10": 6.63, "HSE06-D3(BJ)": 7.57}, "band_edges_from_the_vacuum_eV": {"r²SCAN+rVV10": {"highest_filled": -8.13, "lowest_empty": -1.5}, "HSE06-D3(BJ)": {"highest_filled": -8.98, "lowest_empty": -1.41}}, "dipole_e_Å": 0.03}, {"state": "the leaving gas", "is": "a molecule of H₂O", "lengths_Å": {"O114–H113": 0.96}, "stiff_vibrations_per_cm": [1635, 3782, 3885], "bonded_neighbours_Å": {"H113": "O114 0.96", "O114": "H116 0.96, H113 0.96"}, "bader_charges_e": {"H113": 0.62, "O114": -1.24}, "homo_lumo_gap_eV": {"r²SCAN+rVV10": 7.19, "HSE06-D3(BJ)": 7.96}}]}, "structures": {"about": "Positions in Å of the reacting groups and the atoms that hold them, with the vacuum along +z. The minima and saddles are r²SCAN+rVV10's. The slab is periodic in its plane, so two bonded atoms may be printed a cell apart.", "the path's start": "Si54 4.66 0.34 11.29; O57 7.31 -1.67 11.69; O78 5.85 0.37 12.39; Si81 7.17 -0.46 12.76; O85 8.50 0.42 12.80; Cl111 6.85 -1.33 14.60; F112 7.25 1.98 14.64; H113 6.57 2.44 15.15; O114 5.40 3.12 15.90; H115 5.41 4.06 15.69; H116 4.61 2.77 15.44", "the saddle": "Si54 4.83 0.34 11.32; O57 7.38 -1.67 11.87; O78 6.07 0.49 12.33; Si81 7.29 -0.55 13.06; O85 8.40 0.66 12.94; Cl111 8.52 -1.57 14.60; F112 6.09 -0.78 14.26; H113 5.94 0.76 14.93; O114 5.84 1.73 14.71; H115 6.10 1.71 13.74; H116 4.80 1.90 14.66", "the path's end": "Si54 4.73 0.52 11.31; O57 7.55 -1.74 12.04; O78 6.00 0.91 12.21; Si81 7.79 -0.84 13.35; O85 8.53 0.54 12.97; Cl111 8.91 -1.67 14.85; F112 6.41 -0.71 14.13; H113 6.41 1.36 15.30; O114 6.16 2.06 14.68; H115 5.99 1.35 13.09; H116 5.23 2.23 14.86"}, "notes_on_the_results": {"doubts": ["The path's start lies 0.50 eV above the adsorbed complex. No path up to it was converged, so a higher saddle may lie there.", "Another proposed path, which might be lower, came to nothing in DFT. What stays took another site."]}, "run_times": ["search for the lowest product with the learned potential PET-MAD and D3(BJ), 2 runs (113 to 116 atoms): 475 to 565 s each on 16 vCPUs (AMD EPYC).", "search for the step's paths with the learned potential PET-MAD and D3(BJ) (116 atoms): 7,481 s on 16 vCPUs (AMD EPYC).", "starts for a second search with the learned potential PET-MAD and D3(BJ) (116 atoms): 358 s on 8 vCPUs (AMD EPYC).", "searches for saddles and their ends with a learned potential, and not DFT (116 atoms): 311 s on one shared H100.", "single points on a second search's paths with the learned potential PET-MAD and D3(BJ) (116 atoms): 225 s on 4 vCPUs (AMD EPYC).", "first guesses at the step's saddles with the learned potential PET-MAD and D3(BJ) (113 atoms): 393 s on 16 vCPUs (AMD EPYC).", "relaxations with a learned potential, and not DFT (113 atoms): 44 s on one shared H100.", "checks of the proposed structures with the learned potential PET-MAD and D3(BJ) (113 atoms): 20 s on 8 vCPUs (AMD EPYC).", "search for adsorbed complexes with the learned potential PET-MAD and D3(BJ), 2 runs (116 atoms): 1,070 to 1,127 s each on 16 vCPUs (AMD EPYC).", "single points of a molecule or a capped cluster in HSE06-D3(BJ), ωB97M-V, r²SCAN+rVV10, in a triple-zeta basis, in PySCF, 8 runs (2 to 16 atoms): 10 to 124 s each on 8 vCPUs (AMD EPYC).", "CCSD(T) of a molecule or a capped cluster in a triple-zeta basis, with MP2 in a quadruple-zeta one, in PySCF, 4 runs (2 to 11 atoms): 6 to 119 s each on 8 vCPUs (AMD EPYC).", "CCSD(T) of a molecule or a capped cluster in a triple-zeta basis, with MP2 in a quadruple-zeta one, in PySCF, 4 runs (13 to 16 atoms): 173 to 437 s each on 16 vCPUs (AMD EPYC)."]}